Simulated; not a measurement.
{"formula": "Ba6PtS5", "space_group": "C2/m", "property": "lattice thermal conductivity", "of": {"temperature_K": 300}, "method": {"name": "the phonons' Boltzmann equation with three-phonon, four-phonon and isotope scattering, and wave-like tunnelling between branches, on forces from r²SCAN+rVV10", "program": "The DFT code, phono3py 4.13 and FourPhonon 1.3, with our own scripts for the force constants", "known_error": "In our test of r²SCAN near 300 K on 44 crystals that are bonded in three dimensions, it lay typically 13% above single crystals' measured values and 50% above polycrystals', and one in ten was off by a factor of 2."}, "notes": ["The crystal is taken as perfectly ordered, and any mixing of its elements on one kind of site, as in a solid solution, would usually lower the conductivity, and greatly if their masses differ widely.", "The conductivity is a mean over directions, for the perfect lattice as it is at 0 K, whether or not that survives to this temperature.", "The force constants were fitted to the forces in 118 randomly displaced supercells, with Born charges found by perturbation theory with r²SCAN.", "The strongest bonds set the cubic forces' share, which says little of a loosely held atom.", "The carriers' medians are weighted by the heat that each mode carries, and that of the free path needn't be the product of the other two. These medians follow whichever modes still carry the heat, so more scattering can raise them.", "Branches are counted from the lowest at each wavevector.", "The phonons' mesh has 810 wavevectors, and a listed mode's share of the heat is that of all its equivalent wavevectors together. The modes nearest Γ also stand for the longer waves that the mesh misses, so their shares, and those of the lowest frequencies, depend on the mesh.", "Tunnelling between branches is in the conductivity, and is left out of the shares of the heat and of the medians.", "This cell is nearly made up of copies of a smaller one, whose branches it folds together, so tunnelling's share isn't settled. In our test, on structures that a learned potential relaxed and with its forces, practically pure MgO, Si and AlN in cells of 16 to 64 atoms got 11 to 25% less conductivity than in their own cells, and up to 22% of it counted as tunnelling, against under 1%.", "An element's sites are numbered in the order in which the structure lists them.", "Wavevectors q are in the reciprocal axes of the conventional cell. After ≡ comes the shortest equivalent one.", "The values leave out spin–orbit coupling.", "The remaining notes are on the crystal's structure and ground state.", "The gap in r²SCAN+rVV10 is typically 20 to 30% too narrow, by our tests.", "With spin–orbit coupling a gap in r²SCAN+rVV10 is usually too narrow, so it needn't be nearer the real one than the gap without."], "values": {"conductivity_W_per_m_K": 3.4, "conductivity_by_axis_W_per_m_K": {"a": 3.5, "b": 3.3, "c": 3.7}, "principal_conductivities_W_per_m_K": [3.3, 3.4, 3.7], "isotopically_pure_conductivity_W_per_m_K": 3.5, "conductivity_in_100_nm_grains_W_per_m_K": 1.9, "conductivity_by_axis_within_one_100_nm_grain_W_per_m_K": {"a": 2.0, "b": 1.8, "c": 2.1}, "frequency_below_which_heat_is_carried_in_100_nm_grains_cm-1": {"50%": 44, "90%": 107}, "percent_of_heat_by_the_lowest_three_branches_in_100_nm_grains": 60, "lattice_thermal_diffusivity_mm2_per_s": 2.8, "isochoric_heat_capacity_MJ_per_m3_K": 1.23, "heat_carriers": {"median_free_path_nm": 74, "median_speed_km_per_s": 1.8, "median_lifetime_ps": 37, "percent_of_heat_capacity_that_carries_half_the_heat": 0.79}, "frequency_below_which_heat_is_carried_cm-1": {"50%": 30, "90%": 89}, "percent_of_heat_by_frequency_cm-1": {"0 to 20": 31, "20 to 40": 32, "40 to 60": 16, "60 to 80": 7, "80 to 100": 5, "100 to 120": 5, "over 120": 3}, "percent_of_heat_by_branch": {"1": 39, "2": 20, "3": 18, "4": 3, "5": 2, "6": 2, "7 to 36": 17}, "modes_that_carry_the_most_heat": [{"branch": 3, "at": "q = (0, 0, 1/9)", "equivalent_wavevectors": 2, "frequency_cm-1": 19, "speed_km_per_s": 3.6, "lifetime_ps": 160, "percent_of_heat": 3.0}, {"branch": 3, "at": "q = (1/9, 0, 0)", "equivalent_wavevectors": 2, "frequency_cm-1": 18, "speed_km_per_s": 3.6, "lifetime_ps": 150, "percent_of_heat": 2.8}, {"branch": 1, "at": "q = (0, 1/5, 1/9)", "equivalent_wavevectors": 4, "frequency_cm-1": 13, "speed_km_per_s": 1.9, "lifetime_ps": 290, "percent_of_heat": 2.6}, {"branch": 1, "at": "q = (1/9, 1/5, 0)", "equivalent_wavevectors": 4, "frequency_cm-1": 13, "speed_km_per_s": 1.9, "lifetime_ps": 290, "percent_of_heat": 2.6}, {"branch": 2, "at": "q = (1/9, 0, −1/9)", "equivalent_wavevectors": 2, "frequency_cm-1": 11, "speed_km_per_s": 1.8, "lifetime_ps": 480, "percent_of_heat": 2.3}, {"branch": 1, "at": "q = (1/9, 0, −1/9)", "equivalent_wavevectors": 2, "frequency_cm-1": 11, "speed_km_per_s": 1.8, "lifetime_ps": 460, "percent_of_heat": 2.2}, {"branch": 1, "at": "q = (0, 1/5, 0)", "equivalent_wavevectors": 2, "frequency_cm-1": 9, "speed_km_per_s": 1.8, "lifetime_ps": 420, "percent_of_heat": 2.1}, {"branch": 1, "at": "q = (1/9, 1/5, 1/9)", "equivalent_wavevectors": 4, "frequency_cm-1": 18, "speed_km_per_s": 1.7, "lifetime_ps": 260, "percent_of_heat": 1.6}], "heat_capacity_weighted_anharmonic_linewidth_percent_of_frequency": 1.9, "cubic_forces_at_classical_thermal_displacements_percent_of_harmonic": 20, "four_phonon_percent_of_heat_carrying_phonons_scattering": 6, "tunnelling_percent_of_conductivity": null}, "structure": {"cell": {"a": 7.816, "b": 13.538, "c": 7.816, "beta": 109.48}, "sites": [["Ba", "4i", 0.2498, 0, 0.7499], ["Ba", "8j", 0.2502, 0.3334, 0.7505], ["Pt", "2a", 0, 0, 0], ["S", "2d", 0, 0.5, 0.5], ["S", "4g", 0, 0.3336, 0], ["S", "4h", 0, 0.1673, 0.5]], "relaxed_in": "r²SCAN+rVV10", "starting_structure": "a calculated one from the Alexandria database"}, "ground_state": {"method": "r²SCAN+rVV10", "program": "dft", "energy_above_hull_meV_per_atom": 32, "magnetic_order": "none"}, "notes_on_the_results": {"notes": ["The direction of the lowest principal value lies along b.", "The conductivity would be 7% higher without four-phonon scattering, and 1% higher in the relaxation-time approximation.", "Our own correction for the longest sound waves, which phono3py's mesh samples poorly, gives 12% of the conductivity.", "The grains' walls are taken to scatter every phonon. The conductivity in grains includes 0.16 W/(m K) of tunnelling, which was calculated again with the walls' scattering added to the modes' widths. The values by axis within one grain include tunnelling.", "Tunnelling isn't calculated again for the mean values without four-phonon scattering and with one isotope of each element, but is held at 0.16 W/(m K).", "By the fitted force constants, the lowest optical mode at Γ is 61 cm⁻¹, with 67% of its kinetic energy on Pt and 30% on Ba (21% on Ba1); and the lowest mode of the waves that double the cell, at the zone-boundary point q = (1, 0, 0) ≡ (0, 1, 0), is 41 cm⁻¹, with 48% of its kinetic energy on Ba (35% on Ba1 and 14% on Ba2) and 46% on Pt. A mode can be low because its atoms are heavy, so these shares needn't show which atom is held most loosely.", "A separate calculation of its harmonic spectrum, by frozen waves, found no imaginary mode at its own wavevectors."]}, "run_times": {"this_property": ["Drawing of randomly displaced supercells: 1 s on 4 vCPUs (AMD EPYC).", "r²SCAN+rVV10 single point, 122 runs: from 6 s (36 atoms, 6 k-points) to 31 s (60 atoms, 12 k-points) on 16 vCPUs (AMD EPYC), summing to 30 min.", "r²SCAN DFPT permittivity and Born charges with their ground state (12 atoms, 36 k-points, further k-points of its own for the field's response): 42 s on 16 vCPUs (AMD EPYC).", "phono3py and FourPhonon, phonon Boltzmann transport with three-phonon scattering and randomly sampled four-phonon processes, after a fit of force constants to given forces (12 atoms, 810 three-phonon q-points): 6.2 min on 16 vCPUs (AMD EPYC).", "Together these used 9.9 vCPU-hours."]}}